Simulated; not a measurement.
{"series": "Knocking atoms off bare cubic TaN(100), then modified (added O: 4 in the cell, or 5.2 per nm²), along the normal", "what_changes": "the kicked atoms", "about": "These values are gathered from the members' own records, and the series may have further members that aren't given here. A pair of members is compared in the methods that have both. The methods disagree on it if two put it in opposite orders, each by more than any stated margin, and it's otherwise too close to tell if one is within that margin. Signs are counted likewise. A percentage is null where the mean size is within the margin. Agreement between methods doesn't show that they're right.", "quantities": [{"quantity": "the least kick that takes it off, in eV", "methods_and_checks": ["Molecular dynamics in r²SCAN in VASP, on few k-points, with each threshold found to within 3%. Where surfaces are compared, each has one site, chosen for its few bonds to the host, and beside a foreign atom if any is. It needn't be the easiest site. A group's atoms all get the same velocity, and the threshold for a recoil of just one of them could be quite different. A sample was searched again in other functionals. Three thresholds in r²SCAN were checked against electron-beam damage. A threshold's largest part is the energy to free an atom, which was checked by 24 elements' cohesive energies, without zero-point or spin–orbit terms. In r²SCAN those are a mean of 0.36 eV (6%) off, and the differences between elements 0.51 eV (25%), of which 94% have the right sign. The three thresholds meet the marks that were set beforehand, and those differences miss theirs, of 20%. Neither check has a surface of this sort, so it's unchecked."], "members": [{"member": "N from atom 57, with 3 bonds to Ta", "note": "After a weaker kick it comes back while moving fast sideways, and might then bounce off. Its own record lists doubts.", "r²SCAN": 9.88}, {"member": "O from atom 66, with 2 bonds to Ta", "note": "Its own record lists doubts.", "r²SCAN": 8.62}]}, {"quantity": "the frozen removal energy, in eV", "methods_and_checks": ["In VASP, on few k-points. The energy to take the kicked atoms far away with every atom frozen, theirs and the slab's, as single points on the r²SCAN structure. The slab and the free atoms are each neutral, and each the lowest that a few starting spins led to. The other methods start from r²SCAN's electronic states, and only rVV10 has long-range dispersion. Nothing relaxes, so it's more than a desorption energy. It can't be measured."], "members": [{"member": "N from atom 57, with 3 bonds to Ta", "note": "Its own record lists doubts.", "r²SCAN": 8.06, "r²SCAN+rVV10": 8.18, "PBEsol": 8.73, "RPBE": 7.74}, {"member": "O from atom 66, with 2 bonds to Ta", "note": "Its own record lists doubts.", "r²SCAN": 8.06, "r²SCAN+rVV10": 8.12, "PBEsol": 8.55, "RPBE": 7.58}], "agreement": {"margin": 0.1, "all methods": {"on_each_member's_sign": {"agree": 2, "disagree": 0}, "on_each_pair's_order": {"agree": 0, "disagree": 0, "too_close_to_tell": 1}}, "r²SCAN+rVV10 against r²SCAN": {"on_each_member's_sign": {"agree": 2, "disagree": 0}, "on_each_pair's_order": {"agree": 0, "disagree": 0, "too_close_to_tell": 1}, "mean_difference": 0.09, "mean_absolute_difference_as_percent_of_the_mean_size": 1.1, "mean_absolute_difference_in_changes_between_members_as_percent_of_their_mean_size": null}, "PBEsol against r²SCAN": {"on_each_member's_sign": {"agree": 2, "disagree": 0}, "on_each_pair's_order": {"agree": 0, "disagree": 0, "too_close_to_tell": 1}, "mean_difference": 0.58, "mean_absolute_difference_as_percent_of_the_mean_size": 7.2, "mean_absolute_difference_in_changes_between_members_as_percent_of_their_mean_size": null}, "RPBE against r²SCAN": {"on_each_member's_sign": {"agree": 2, "disagree": 0}, "on_each_pair's_order": {"agree": 0, "disagree": 0, "too_close_to_tell": 1}, "mean_difference": -0.4, "mean_absolute_difference_as_percent_of_the_mean_size": 5.0, "mean_absolute_difference_in_changes_between_members_as_percent_of_their_mean_size": null}}}]}